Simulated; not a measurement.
{"formula": "Cs5Au4At", "space_group": "I4/m", "property": "relaxed structure and formation energy", "method": {"name": "r²SCAN", "program": "our DFT code", "known_error": "On alloys and other crystals with few anions or none in our tests, it missed measured formation enthalpies by 0.05 eV per atom and volumes by 1.5% on average."}, "notes": ["A learned potential took the relaxation's first steps, and DFT finished it. No distortion of lower symmetry was looked for, except any that an order of spins or orbitals brings, so the crystal may be unstable against one.", "The values with spin–orbit coupling rest on a further run, with no atom moved. All the others leave it out. In our tests on six compounds, our DFT code and VASP differed by 0.01 eV per atom on average in the coupling's effect on the formation energy.", "The hull is built from a list of measured and predicted phases of these elements, in the same method. Most of those were relaxed by a learned potential and then loosely by DFT, which in a few left the potential's cell as it was.", "A label such as Cs1 counts that element's sites, in the structure's order.", "The formation energy is relative to bcc Cs, fcc Au and solid At₂ (a calculated form, as the solid has never been made).", "Our list of phases has no other structure of this formula, so none was compared.", "Nearly all the compounds of At from which the hull is built are copies of like elements' compounds, so a missing competing phase is likelier than usual.", "Spin–orbit coupling, left out unless a result names it, is strong in At. In our r²SCAN tests it raised four astatides' formation energies by 0.2 eV per At atom, lowered KAtF₄'s by as much, and narrowed the astatides' gaps by up to 0.9 eV.", "Astatine has no stable isotope, so this crystal is radioactive.", "In an intermetallic compound, boride, carbide or silicide of a transition metal, the gap in r²SCAN can be too wide as well as too narrow.", "With spin–orbit coupling a gap in r²SCAN is usually too narrow, so it needn't be nearer the real one than the gap without."], "structure": {"cell": {"a": 11.723, "c": 7.478}, "sites": [["Cs", "2a", 0, 0, 0], ["Cs", "8h", 0.1858, 0.3938, 0], ["Au", "8h", 0.1064, 0.6993, 0], ["At", "2b", 0, 0, 0.5]], "relaxed_in": "r²SCAN", "before_relaxation": {"source": "a guess, made by putting other elements into another crystal's structure, with its cell estimated from like compounds, by learned potentials and a fit to DFT's volumes", "space_group": "I4/m", "cell": {"a": 11.616, "c": 7.393}, "sites": [["Cs", "2a", 0, 0, 0], ["Cs", "8h", 0.1841, 0.3932, 0], ["Au", "8h", 0.1082, 0.6991, 0], ["At", "2b", 0, 0, 0.5]]}}, "values": {"formation_energy_eV_per_atom": -0.549, "energy_above_hull_meV_per_atom": 63, "band_gap_eV": 2.96, "gap_is_direct": true, "least_direct_gap_eV": 2.96, "density_g_per_cm3": 5.37, "volume_Å3_per_atom": 51.38, "magnetic_order": "none", "formation_energy_with_spin_orbit_eV_per_atom": -0.476, "band_gap_with_spin_orbit_eV": 2.77, "least_direct_gap_with_spin_orbit_eV": 2.84, "dimensions_of_bonding": 3, "is_polar": false, "nearest_neighbours_Å": {"Cs–Au": 3.6, "Cs–At": 3.74}, "neighbours": {"Cs1": "2 At at 3.74 Å and 4 Au at 3.74 Å", "Cs2": "5 Au at 3.60 to 3.74 Å and 1 At at 3.89 Å", "Au": "6 Cs at 3.60 to 3.74 Å [octahedron, angles 87 to 97°]", "At": "6 Cs (2 at 3.74 and 4 at 3.89 Å) [AtCs₆ octahedron]"}, "lowest_mixture_of_other_formulas": [{"formula": "CsAu", "space_group": "Cmcm", "share_of_atoms": 0.8, "formation_energy_eV_per_atom": -0.366, "structure_is_from": "Alexandria"}, {"formula": "CsAt", "space_group": "Pm-3m", "share_of_atoms": 0.2, "formation_energy_eV_per_atom": -1.597, "structure_is_by_analogy": true}], "energy_above_that_mixture_meV_per_atom": 63}, "notes_on_the_results": {"notes": ["The CsAu in the mixture lies 6 meV per atom below a measured form, which is in space group Pm-3m (COD 1517937).", "The relaxed crystal is itself among the listed phases, one built by analogy with a form of Cs₅Au₄I.", "No moments survive from a start with parallel spins.", "The band gap is direct, at the zone-boundary point k = (0.5, 0, 0.5). Here k is in the reciprocal axes of the conventional cell."]}, "run_times": {"relaxation_and_ground_state": ["The learned potential PET-MAD, first guess at the structure, which DFT may not use (10 atoms): 8 s on 4 vCPUs (AMD EPYC).", "Our DFT code, r²SCAN single point, 2 runs (10 atoms, 3×3×3 k-mesh): 18 s and 76 s (spin-polarised) on 4 vCPUs (Intel Xeon).", "Our DFT code, r²SCAN relaxation (10 atoms, 3×3×3 k-mesh, 9 steps): 2.1 min on 4 vCPUs (Intel Xeon).", "Our DFT code, r²SCAN relaxation (10 atoms, 96 k-points, 2 steps): 19 s on 16 vCPUs (Intel Xeon).", "Our DFT code, r²SCAN single point with band energies, 2 runs (10 atoms, 3×3×3 k-mesh): 34 s (bands at 27 k-points) and 41 s (bands at 26 k-points) on 4 vCPUs (Intel Xeon).", "Our DFT code, r²SCAN+SOC single point with band energies, 2 runs (10 atoms, 3×3×3 k-mesh): 87 s (bands at 9 k-points) and 14 min (with a search for the band edges over many further k-points) on 16 vCPUs (Intel Xeon).", "Together these used 4.6 vCPU-hours."]}}